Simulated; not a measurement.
{"formula": "PaRu3H", "space_group": "Pm-3m", "property": "relaxed structure and formation energy", "method": {"name": "r²SCAN", "program": "dft", "known_error": "On compounds of Pa to Cm in our tests, with or without rVV10, it missed over 50 measured formation enthalpies by 0.07 to 0.08 eV per atom and 147 volumes by 2.2% on average. Its competing phases and elements may have used any of our builds. Put on one zero, their energies agreed within 0.13 meV per atom in nine of ten, but about one magnetic run in fifty ended in another state."}, "notes": ["A learned potential took the relaxation's first steps, and DFT finished it. No distortion of lower symmetry was looked for, except any that an order of spins or orbitals brings, so the crystal may be unstable against one.", "The values with spin–orbit coupling rest on a further run, with no atom moved. All the others leave it out. With Pa to Cm we haven't tested the coupling's effect on the formation energy against measurement, and it can differ much between functionals and between programs.", "The hull is built from a list of measured and predicted phases of these elements, in the same method. Most of those were relaxed by a learned potential and then loosely by DFT, which in a few left the potential's cell as it was.", "In our tests the cohesive energies of 22 transition metals missed by 0.4 eV per atom on average, and a compound carries its elements' errors in proportion.", "In our tests the cohesive energies of Th to Cm missed by up to 1 eV per atom.", "The states at the Fermi level are averaged over about 0.1 eV.", "The formation energy leaves out zero-point energy, which matters with so much hydrogen.", "The formation energy is relative to tetragonal Pa, hcp Ru and H₂ molecules.", "Our list of phases has no other structure of this formula, so none was compared.", "Few compounds of Pa have been made, so a missing competing phase is likelier than usual.", "Protactinium has no stable isotope, so this crystal is radioactive.", "DFT can miss strong correlation in the 5f bands of protactinium, so the real states at the Fermi level may be quite different."], "structure": {"cell": {"a": 4.053}, "sites": [["Pa", "1a", 0, 0, 0], ["Ru", "3c", 0, 0.5, 0.5], ["H", "1b", 0.5, 0.5, 0.5]], "relaxed_in": "r²SCAN", "before_relaxation": {"source": "a calculated one from the Open Quantum Materials Database", "space_group": "Pm-3m", "cell": {"a": 4.079}, "sites": [["Pa", "1a", 0, 0, 0], ["Ru", "3c", 0, 0.5, 0.5], ["H", "1b", 0.5, 0.5, 0.5]]}}, "values": {"formation_energy_eV_per_atom": -0.382, "energy_above_hull_meV_per_atom": 0, "cohesive_energy_eV_per_atom": 5.9, "band_gap_eV": 0.0, "states_at_fermi_level_per_eV_per_atom": 0.66, "unenhanced_sommerfeld_coefficient_mJ_per_K2_per_mol_of_atoms": 1.56, "density_g_per_cm3": 13.35, "volume_Å3_per_atom": 13.32, "magnetic_order": "none", "formation_energy_with_spin_orbit_eV_per_atom": -0.405, "band_gap_with_spin_orbit_eV": 0.0, "states_at_fermi_level_with_spin_orbit_per_eV_per_atom": 0.67, "dimensions_of_bonding": 3, "is_polar": false, "nearest_neighbours_Å": {"Ru–H": 2.03, "Pa–Ru": 2.87}, "neighbours": {"Pa": "12 Ru at 2.87 Å [cuboctahedron]", "Ru": "2 H at 2.03 Å (180° apart), 4 Pa at 2.87 Å and 8 Ru at 2.87 Å", "H": "6 Ru at 2.03 Å [HRu₆ octahedron]"}, "lowest_mixture_of_other_formulas": [{"formula": "Pa2Ru6H", "space_group": "Fm-3m", "share_of_atoms": 0.818, "formation_energy_eV_per_atom": -0.378, "structure_is_from": "Alexandria"}, {"formula": "PaRuH6", "space_group": "R-3m", "share_of_atoms": 0.145, "formation_energy_eV_per_atom": -0.33, "structure_is_from": "Alexandria"}, {"formula": "Ru", "share_of_atoms": 0.036}], "energy_above_that_mixture_meV_per_atom": -25}, "notes_on_the_results": {"notes": ["The relaxed crystal is itself among the listed phases, one from Alexandria.", "No lower state came from starting with parallel or opposed spins."]}, "run_times": {"relaxation_and_ground_state": ["The learned potential PET-MAD, first guess at the structure, which DFT may not use (5 atoms): 7 s on 4 vCPUs (AMD EPYC).", "r²SCAN single point, 11 runs: from 3 s (5 atoms, 432 k-points, light settings) to 11 s (10 atoms, 216 k-points, spin-polarised, light settings) on 4 vCPUs, summing to 67 s.", "r²SCAN relaxation (5 atoms, 9×9×9 k-mesh, 5 steps): 6 s on 4 vCPUs (AMD EPYC).", "r²SCAN single point with band energies (5 atoms, 686 k-points, bands at 140 k-points): 4 s on 4 vCPUs (AMD EPYC).", "r²SCAN single point with density of states (5 atoms, 256 k-points, 2,048-point k-mesh for the density of states): 5 s on 4 vCPUs (AMD EPYC).", "r²SCAN+SOC single point with density of states (5 atoms, 256 k-points, 2,048-point k-mesh for the density of states): 8 s on 4 vCPUs (AMD EPYC).", "Together these used 6.5 vCPU-minutes."]}}